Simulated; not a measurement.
{"formula": "MgPd2As", "space_group": "Cmcm", "property": "orbital make-up of the electronic states", "method": {"name": "r²SCAN, with Löwdin's projections of the states", "program": "our DFT code", "known_error": "In our tests on 61 crystals, our DFT code and VASP agreed within 0.05 eV on a centre and 1 point on a share nine times in ten, but another choice of orbitals often changes a share by 10 to 60% of itself, and typically moves a centre by 0.1 eV, or by 0.3 for an early metal's d and 0.7 for a metal's p."}, "notes": ["Our DFT code projects the states on free atoms' orbitals, made orthogonal by Löwdin's method, and our own script averages over energy, so counts and shares are approximate.", "A shell's centre is the mean energy of the middle 80% of its filled states, over all its element's atoms, and its marks are the means around their 10% and 90% points. Its count includes its share of the bonds, so a formally empty shell has one too.", "Energies are from the Fermi level, and states are counted down to −12 eV, or −17 for As 4s and As 4p. A shell may have gaps between its marks, so its centre is a mean and needn't be a level. Weight in a distant band can pull a mark far out, and the centre too.", "Densities of states are of both spins, and are converged to about 5%, except beside narrow peaks and in dips. Those at the Fermi level are averaged over about 0.1 eV, so beside a steep edge they take in its tail.", "The rest of the states lies in shells that aren't named, such as most elements' outer s, or in no orbital, as between the atoms. Most metals' empty p shells aren't projected on, so their neighbours' counts and shares take in part of that weight."], "values": {"filled_shells": {"Pd 4d": {"electrons_per_atom": 9.3, "centre_eV": -3.43, "lower_mark_eV": -5.3, "upper_mark_eV": -1.8}, "As 4s": {"electrons_per_atom": 1.7, "centre_eV": -11.75, "lower_mark_eV": -13.1, "upper_mark_eV": -3.2}, "As 4p": {"electrons_per_atom": 3.8, "centre_eV": -4.55, "lower_mark_eV": -6.6, "upper_mark_eV": -0.8}}, "states_at_the_fermi_level_per_eV_per_atom": 0.31, "mean_states_per_eV_per_atom_in_ranges_from_the_fermi_level": {"−1.5 to 0 eV": 0.38, "−0.3 to 0 eV": 0.38, "0 to 0.3 eV": 0.3, "0 to 1.5 eV": 0.36}, "shares_at_the_fermi_level_percent": {"As 4p": 38, "Pd 4d": 36, "As 4s": 4, "the rest": 21}, "states_at_the_fermi_level_per_eV_per_atom_of_its_element": {"Pd 4d": 0.23, "As 4s": 0.054, "As 4p": 0.48}}, "structure": {"cell": {"a": 3.415, "b": 10.668, "c": 7.199}, "sites": [["Mg", "4c", 0, 0.0281, 0.25], ["Pd", "8f", 0, 0.3675, 0.0516], ["As", "4c", 0, 0.7519, 0.25]], "relaxed_in": "r²SCAN", "starting_structure": "a calculated one from the Alexandria database"}, "ground_state": {"method": "r²SCAN", "program": "our DFT code", "energy_above_hull_meV_per_atom": 51, "magnetic_order": "none"}, "notes_on_the_results": {"notes": ["Within 1.5 eV of the Fermi level the density of states, per eV and atom and averaged over about 0.1 eV, is highest (0.57) at the lower end of that range. Within 1.5 eV of the Fermi level it is lowest (0.24) at −0.80 eV.", "The remaining notes are on the crystal's structure and ground state.", "Another structure of this formula, one from Alexandria in space group Pnma, lies 35 meV per atom below the crystal."]}, "run_times": {"this_property": ["Our DFT code, r²SCAN single point with density of states (8 atoms, 605 k-points, 3,600-point k-mesh for the density of states): 37 s on 16 vCPUs (Intel Xeon)."]}}